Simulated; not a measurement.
{"material": "amorphous SiO₂/largely crystalline HfO₂ with an oxide layer of 75% Sm and 25% Ti", "family": "dipole layers between amorphous silica and largely crystalline hafnia", "design": {"dopant": "Ti", "codopant": "Sm", "share": 75}, "added_cations_1e14_per_cm2": {"Sm": 5.44, "Ti": 1.81}, "method": "Learned potentials made this structure. NEP89 quenched the two films, and PET-MAD relaxed them, and then, with every mass set to 25 u, melted the middle of the stack at 5000 K, held it at 3200 K for 4.5 ps, cooled it to 1400 K in 9 ps and then to 100 K, and relaxed it. r²SCAN in our DFT code at 500 eV (PAW, Γ point, dipole correction) then relaxed it for up to 12 steps, towards 0.12 eV/Å. Atoms tagged 0 stayed where the potentials put them, and those tagged 2 moved as one body. The undoped stacks' and crystalline oxides' values were calculated beforehand in our DFT code, with the same PAW files. A threshold shift is the vacuum step of a blank, which is the same stack with a layer of HfO₂, less this stack's. The learned potential is poor for open 4f shells, so it melted Y in place of Sm, and only the DFT relaxation tells the two apart. There Sm is trivalent, with its 4f electrons held in the core, so their levels are left out of the gap.", "check_against_measurements": "This method missed its check: for six elements, differences between mean shifts were 0.32 V off, where 0.25 was allowed and predicting no change gives 0.44. That supports a large change's direction, and not its size. The other quantities are unchecked. No measured shift was compared for Sm. Measured with Ti alone, in other stacks: about +0.25 V for 1 nm of its oxide (Maeng et al., Applied Physics Letters 96, 082905, 2010).", "limits": "There is no silicon channel, gate metal or fixed charge, and the layer was put at the interface by hand. The potentials have no explicit long-range electrostatics. PET-MAD's energies favour large dipoles more than r²SCAN's do, so it probably exaggerates differences between layers. The slab's free faces can set its gap. The melt's height is fixed by an assumed volume for each oxide, which the added thickness mostly repeats.", "note": "This is one small glass. Its step scatters from glass to glass by 0.6 to 1.2 V, depending on the layer, so only the mean of many is a prediction. A state's shares are as our DFT code divides it among the atoms, and another division would give other shares.", "caution": "Some of these results are doubtful; see the notes after them.", "zero_of_the_shifts": "The blank only adds HfO₂ to HfO₂, which should shift nothing, yet its vacuum step lies 0.26 ± 0.05 V from that of the stack with no layer, for an unknown cause. So the zero of these shifts is unsure by about that much, and those from the blank were mostly more negative than the measured ones.", "threshold_shift_of_all_cells_V": {"mean": -0.375, "standard_error": 0.073, "cells": 128, "mean_from_the_stack_with_no_layer": -0.11}, "r2SCAN": {"vacuum_step_hafnia_less_silica_eV": -0.495, "slab_gap_eV": 3.064, "highest_filled_state_shares": {"O": 0.95, "Si": 0.0, "Hf": 0.04, "Ti": 0.0, "Sm": 0.0}, "lowest_empty_state_shares": {"O": 0.23, "Si": 0.01, "Hf": 0.03, "Ti": 0.74, "Sm": 0.0}, "threshold_shift_V": -1.145, "largest_force_left_eV_per_angstrom": 0.106, "dopants": {"Sm": {"effective_coordination_number": 5.29, "oxygen_bond_angstrom": 2.338, "share_of_its_oxygens_on_Si": 0.5, "share_of_its_oxygens_on_Hf": 0.54}, "Ti": {"effective_coordination_number": 4.3, "oxygen_bond_angstrom": 1.867, "share_of_its_oxygens_on_Si": 0.33, "share_of_its_oxygens_on_Hf": 0.78}}, "Si_O_Si_bridges": 40, "oxygens_on_one_Si": 16, "O_O_bonds": 0}, "HSE06_on_that_structure": {"vacuum_step_hafnia_less_silica_eV": -0.53, "slab_gap_eV": 4.271}, "structure_from_the_learned_potentials": {"cell_angstrom": [10.5, 10.5, 29.0], "elements": "O O Si O Si O Si O O O O Si O Si O O Si O O O O O O Si O O O O Si O O O Si Si Si O O Si O O Si O Si O O Si Si O O Si O Si Si O Si Si O O O O O O O O O O O Si O O Si Si O O Hf Hf O O O Hf Hf O O O O Hf Hf O Hf O Hf Hf O O O O O O O Hf Hf O O O O O O O O O Hf Hf O O O Hf Hf O O Hf O Hf O O O O Hf O Hf Hf O Hf Hf O O O O O Hf O Hf O O O O Ti O Sm Sm O O O O Sm O Sm Sm O O Ti O Sm O O O", "tags": "000011001110110101010000001100001000010110110011101011110100011001001010111221221112122122212111212211112111122112121222212221112221122212121221111111111111111111111", "positions_angstrom": [[2.664, 7.051, 7.388], [5.564, 3.476, 7.86], [6.219, 0.589, 6.89], [2.446, 10.055, 8.8], [5.85, 3.694, 14.259], [8.8, 0.009, 12.06], [6.163, 3.412, 6.359], [1.375, 8.033, 5.355], [2.12, 9.152, 13.958], [6.815, 6.859, 9.935], [9.87, 8.162, 12.188], [8.824, 4.387, 7.177], [5.532, 5.337, 11.398], [5.68, 3.749, 11.19], [7.292, 1.156, 8.002], [0.765, 6.058, 11.695], [5.41, 6.345, 5.866], [4.139, 6.987, 9.778], [6.736, 7.254, 5.556], [0.149, 10.313, 10.007], [0.376, 8.959, 7.607], [8.032, 5.595, 7.857], [9.531, 3.603, 8.417], [0.558, 3.048, 8.439], [3.46, 4.846, 8.438], [6.916, 9.828, 6.155], [4.827, 8.53, 17.955], [6.344, 0.55, 10.568], [0.179, 8.973, 6.008], [4.008, 6.889, 5.172], [3.392, 2.081, 8.46], [5.607, 4.732, 5.542], [1.048, 5.254, 13.103], [7.649, 8.38, 6.347], [3.836, 6.4, 8.315], [9.908, 4.815, 6.037], [5.872, 1.86, 5.893], [9.815, 0.75, 10.99], [5.21, 6.528, 7.464], [1.126, 8.03, 10.026], [9.096, 9.279, 13.094], [7.77, 8.082, 7.957], [5.443, 6.854, 10.769], [9.362, 6.84, 9.875], [9.162, 8.438, 5.709], [3.307, 0.58, 7.837], [8.035, 6.823, 8.924], [0.2, 1.632, 12.02], [10.053, 4.895, 13.706], [0.934, 4.253, 5.931], [1.845, 3.893, 12.818], [4.21, 3.451, 8.723], [7.228, 1.542, 9.667], [5.255, 2.431, 15.13], [1.018, 9.327, 9.052], [3.171, 10.358, 14.009], [0.987, 2.714, 5.309], [4.306, 3.299, 10.388], [1.383, 4.032, 7.46], [1.86, 5.415, 5.298], [4.829, 0.07, 7.586], [1.189, 2.956, 9.88], [8.798, 1.617, 10.114], [2.594, 0.757, 6.382], [7.766, 3.491, 6.378], [6.838, 3.115, 10.237], [0.278, 0.039, 5.502], [2.464, 6.873, 5.768], [2.576, 0.976, 15.161], [0.528, 1.597, 7.691], [0.013, 7.274, 10.953], [1.073, 1.298, 6.161], [9.753, 8.306, 18.044], [10.116, 4.857, 17.737], [3.724, 4.863, 19.657], [2.439, 8.533, 23.408], [0.969, 8.536, 22.014], [4.615, 6.764, 20.031], [8.94, 8.544, 21.807], [2.441, 1.532, 23.407], [8.668, 8.482, 19.779], [7.352, 6.935, 19.554], [5.033, 3.351, 20.15], [1.294, 10.285, 23.828], [7.778, 2.642, 18.563], [2.44, 5.03, 23.405], [10.357, 3.283, 22.292], [2.647, 0.048, 19.321], [7.694, 5.035, 23.392], [3.738, 6.782, 23.778], [5.103, 6.784, 22.302], [4.068, 1.539, 19.672], [3.737, 10.283, 23.783], [1.075, 9.467, 16.55], [10.248, 3.355, 20.072], [5.38, 8.042, 11.814], [8.94, 1.534, 21.81], [4.915, 4.939, 14.66], [0.972, 5.032, 22.009], [5.101, 10.284, 22.304], [0.905, 3.38, 18.568], [6.627, 7.598, 16.324], [7.534, 9.934, 19.05], [4.684, 1.528, 17.721], [3.686, 8.538, 21.822], [2.654, 2.962, 19.424], [7.467, 3.884, 14.443], [9.097, 0.397, 16.829], [10.188, 10.033, 20.11], [6.215, 8.535, 22.008], [5.104, 3.283, 22.301], [0.32, 0.817, 15.795], [2.884, 3.602, 16.416], [6.218, 1.532, 22.015], [0.887, 1.491, 17.649], [10.359, 6.784, 22.29], [0.607, 6.695, 18.425], [8.99, 6.787, 23.76], [6.547, 10.282, 23.826], [7.692, 8.535, 23.393], [8.943, 5.036, 21.807], [3.414, 5.651, 15.82], [1.293, 3.284, 23.828], [8.989, 10.287, 23.77], [3.69, 1.531, 21.821], [10.055, 6.782, 20.148], [1.114, 7.907, 15.195], [7.399, 5.303, 17.481], [7.695, 1.533, 23.398], [10.355, 10.287, 22.295], [3.738, 3.279, 23.778], [0.886, 9.977, 18.575], [3.763, 8.721, 19.677], [6.218, 5.035, 22.008], [6.548, 3.287, 23.823], [1.296, 6.781, 23.823], [1.84, 5.25, 19.123], [8.988, 3.285, 23.763], [6.056, 6.659, 18.074], [3.689, 5.03, 21.821], [7.374, 0.9, 17.817], [0.971, 1.535, 22.013], [6.549, 6.786, 23.821], [4.982, 10.277, 20.212], [7.636, 8.998, 13.717], [3.827, 2.12, 16.183], [1.718, 6.649, 16.679], [8.42, 8.908, 16.007], [8.859, 5.143, 15.843], [5.705, 3.128, 12.688], [9.722, 7.16, 15.436], [1.892, 8.179, 19.052], [4.66, 9.872, 14.52], [5.83, 9.964, 12.426], [6.535, 10.205, 16.348], [8.396, 4.539, 19.456], [9.292, 2.986, 13.215], [10.004, 9.734, 14.408], [4.407, 5.443, 17.756], [5.231, 8.828, 16.126], [10.041, 2.435, 15.038], [2.319, 2.322, 11.533], [3.506, 0.581, 12.587], [4.006, 7.515, 15.621], [1.887, 6.143, 14.202]]}, "structure_after_r2SCAN": {"cell_angstrom": [10.5, 10.5, 29.0], "elements": "O O Si O Si O Si O O O O Si O Si O O Si O O O O O O Si O O O O Si O O O Si Si Si O O Si O O Si O Si O O Si Si O O Si O Si Si O Si Si O O O O O O O O O O O Si O O Si Si O O Hf Hf O O O Hf Hf O O O O Hf Hf O Hf O Hf Hf O O O O O O O Hf Hf O O O O O O O O O Hf Hf O O O Hf Hf O O Hf O Hf O O O O Hf O Hf Hf O Hf Hf O O O O O Hf O Hf O O O O Ti O Sm Sm O O O O Sm O Sm Sm O O Ti O Sm O O O", "tags": "000011001110110101010000001100001000010110110011101011110100011001001010111221221112122122212111212211112111122112121222212221112221122212121221111111111111111111111", "positions_angstrom": [[2.664, 7.051, 7.388], [5.564, 3.476, 7.86], [6.219, 0.589, 6.89], [2.446, 10.055, 8.8], [6.033, 3.375, 14.107], [8.687, -0.297, 11.86], [6.163, 3.412, 6.359], [1.375, 8.033, 5.355], [2.161, 8.838, 13.681], [6.899, 6.843, 9.969], [10.067, 8.009, 12.063], [8.824, 4.387, 7.177], [5.607, 5.27, 11.374], [5.753, 3.699, 11.119], [7.292, 1.156, 8.002], [0.939, 5.875, 11.45], [5.41, 6.345, 5.866], [4.198, 6.949, 9.776], [6.736, 7.254, 5.556], [-0.043, 10.082, 9.802], [0.376, 8.959, 7.607], [8.032, 5.595, 7.857], [9.531, 3.603, 8.417], [0.558, 3.048, 8.439], [3.46, 4.846, 8.438], [6.916, 9.828, 6.155], [4.958, 8.092, 17.731], [6.313, 0.591, 10.479], [0.179, 8.973, 6.008], [4.008, 6.889, 5.172], [3.392, 2.081, 8.46], [5.607, 4.732, 5.542], [1.096, 5.054, 12.861], [7.649, 8.38, 6.347], [3.836, 6.4, 8.315], [9.908, 4.815, 6.037], [5.872, 1.86, 5.893], [9.76, 0.482, 10.885], [5.21, 6.528, 7.464], [1.292, 7.939, 9.944], [9.191, 9.056, 12.942], [7.77, 8.082, 7.957], [5.501, 6.794, 10.77], [9.476, 6.803, 9.751], [9.162, 8.438, 5.709], [3.307, 0.58, 7.837], [8.08, 6.822, 8.913], [0.338, 1.131, 11.885], [10.059, 4.866, 13.391], [0.934, 4.253, 5.931], [1.563, 3.524, 12.637], [4.21, 3.451, 8.723], [7.258, 1.558, 9.64], [5.436, 2.063, 14.907], [1.063, 9.234, 9.014], [3.217, 10.029, 13.801], [0.987, 2.714, 5.309], [4.356, 3.278, 10.351], [1.383, 4.032, 7.46], [1.86, 5.415, 5.298], [4.829, 0.07, 7.586], [1.146, 2.928, 9.886], [8.816, 1.581, 10.191], [2.594, 0.757, 6.382], [7.766, 3.491, 6.378], [6.908, 3.137, 10.132], [0.278, 0.039, 5.502], [2.464, 6.873, 5.768], [2.623, 0.673, 14.908], [0.528, 1.597, 7.691], [0.167, 7.141, 10.82], [1.073, 1.298, 6.161], [9.965, 7.869, 17.827], [10.262, 4.418, 17.598], [3.888, 4.404, 19.432], [2.583, 8.053, 23.165], [1.113, 8.056, 21.771], [4.782, 6.307, 19.796], [9.084, 8.064, 21.564], [2.585, 1.051, 23.164], [8.842, 8.044, 19.532], [7.498, 6.53, 19.292], [5.186, 2.888, 19.915], [1.438, 9.804, 23.585], [7.768, 2.208, 18.362], [2.584, 4.549, 23.162], [10.501, 2.802, 22.049], [2.809, -0.4, 19.074], [7.838, 4.554, 23.149], [3.882, 6.302, 23.534], [5.247, 6.303, 22.059], [4.212, 1.081, 19.432], [3.881, 9.802, 23.54], [1.142, 9.17, 16.282], [10.392, 2.857, 19.869], [5.41, 7.95, 11.831], [9.084, 1.053, 21.567], [5.133, 4.632, 14.545], [1.116, 4.552, 21.766], [5.245, 9.803, 22.061], [1.037, 2.947, 18.382], [6.657, 7.189, 16.026], [7.724, 9.423, 18.633], [4.857, 1.094, 17.475], [3.83, 8.057, 21.579], [2.831, 2.518, 19.138], [7.643, 3.512, 14.205], [9.11, 0.187, 16.541], [10.348, 9.575, 19.87], [6.36, 8.054, 21.765], [5.248, 2.802, 22.058], [0.35, 0.593, 15.566], [3.076, 3.183, 16.143], [6.362, 1.051, 21.772], [0.98, 1.082, 17.475], [10.503, 6.304, 22.047], [0.783, 6.238, 18.247], [9.135, 6.306, 23.517], [6.691, 9.801, 23.583], [7.837, 8.055, 23.15], [9.088, 4.555, 21.564], [3.565, 5.234, 15.665], [1.437, 2.803, 23.585], [9.133, 9.806, 23.527], [3.834, 1.05, 21.578], [10.18, 6.326, 19.925], [1.516, 7.525, 15.076], [7.533, 4.933, 17.191], [7.839, 1.052, 23.155], [10.499, 9.806, 22.052], [3.882, 2.799, 23.534], [1.039, 9.563, 18.321], [3.909, 8.268, 19.448], [6.362, 4.554, 21.764], [6.692, 2.807, 23.58], [1.44, 6.301, 23.58], [1.999, 4.809, 18.986], [9.132, 2.805, 23.52], [6.203, 6.263, 17.816], [3.834, 4.549, 21.578], [7.382, 0.51, 17.567], [1.116, 1.054, 21.77], [6.693, 6.305, 23.578], [5.144, 9.817, 19.958], [7.8, 8.605, 13.591], [3.99, 1.688, 15.932], [1.813, 6.018, 16.491], [8.614, 8.521, 15.862], [9.145, 4.746, 15.598], [5.741, 2.933, 12.534], [10.083, 6.904, 15.184], [2.068, 7.747, 18.755], [4.668, 9.571, 14.404], [6.027, 9.893, 12.394], [6.552, 9.803, 16.085], [8.477, 4.119, 19.264], [9.592, 2.794, 12.91], [10.025, 9.764, 14.15], [4.553, 5.039, 17.519], [5.304, 8.441, 15.907], [10.253, 2.379, 14.944], [2.446, 2.0, 11.368], [3.635, 0.276, 12.42], [3.806, 7.237, 15.462], [2.091, 5.762, 13.925]]}, "notes_on_the_results": {"known_limit": "Where our DFT code holds a lanthanide's 4f shell in the core, it uses pslibrary's PAW files with an added f projector. That projector was set by agreement with VASP, so a repeat in VASP isn't wholly independent. "}, "run_times": ["melt and quench of 2 cells with the learned potential PET-MAD, 64 runs (165 atoms): 2,816 to 5,030 s each on 4 vCPUs (AMD EPYC, Intel Xeon).", "r²SCAN relaxation in our DFT code, 128 runs (165 atoms): 167 to 1,316 s each on 16 vCPUs (AMD EPYC, Intel Xeon).", "HSE06 single point in our DFT code, 4 runs (165 atoms): 504 to 948 s each on 16 vCPUs (AMD EPYC, Intel Xeon)."]}